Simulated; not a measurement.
{"formula": "AgBr", "space_group": "Fm-3m", "property": "the optical frequencies, with the atoms that move in each", "method": {"name": "lattice dynamics at Γ, starting from the crystal as relaxed in AM05", "program": "VASP 6.6.1", "run_in": "AM05", "as_run": ["VASP calculated the vibrations at Γ from displacements in AM05, for the relaxed crystal."], "in_general": "The harmonic frequencies at the zone centre of the primitive cell are calculated in the ground state's own method and magnetic order, for a metal or an insulator. They leave out the longitudinal shift, anharmonicity and the rest of the zone, so they can't show that a crystal is stable. Against 15 or more crystals' measurements, r²SCAN's and HSE06's highest frequency was typically 2 or 3% off, more if soft. Our DFT code gives the force constants, or VASP the forces on displaced atoms, from which our own scripts take them. The scripts impose the crystal's symmetry and the acoustic sum rule, and find the modes."}, "notes": ["VASP calculated the vibrations at Γ from displacements in AM05, for the relaxed crystal."], "structure": {"cell": {"a": 5.706}, "sites": [["Ag", "4a", 0, 0, 0], ["Br", "4b", 0.5, 0.5, 0.5]], "relaxed_in": "AM05", "starting_structure": "a measured one from the Crystallography Open Database"}, "values": {"lowest_optical_vibration_at_Γ_in_cm⁻¹": 77, "highest_vibration_at_Γ_without_the_longitudinal_shift_in_cm⁻¹": 77}, "notes_on_the_results": {"notes": ["Optical vibrations at Γ in cm⁻¹: 77 (×3). Its kinetic energy is 57% Br and 43% Ag. In a polar crystal these are the transverse frequencies.", "Each element's frequency in cm⁻¹, if one of its atoms moved in every primitive cell, all in step, with the other atoms held, as a root mean square over sites and directions: Ag 51 and Br 59. The root mean square of all the frequencies at Γ, with the three acoustic ones as zero, is 55 cm⁻¹."]}, "run_times": {"this_calculation": ["VASP, AM05 forces in one displaced cell for Γ phonons, 2 runs (2 atoms, 7×7×7 k-mesh): 25 to 26 s each on 16 vCPUs (AMD EPYC)."]}}